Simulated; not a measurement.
{"formula": "Er", "space_group": "P6_3/mmc", "property": "magnetic moments under pressure", "method": {"name": "r²SCAN, from cells of slightly less and more volume with the shape and atoms relaxed, at 0 K", "program": "our DFT code", "known_error": "In our tests of r²SCAN on three strongly magnetic metals, the net moment's fall with pressure was within 12% of the measured one in two of them, but three times too small in YFe₂, and in 29 crystals whose d ln m/d ln V was 1 or more, another meta-GGA found no magnetic order in half, and typically differed by a factor of two in the rest; none of those tests used our PAW files with 4f in the core."}, "notes": ["The remaining notes are on the crystal's structure and ground state.", "Er is calculated as trivalent, with its 4f electrons held in the core, so their moment and levels are left out. Its PAW file is pslibrary's, regenerated with an added f projector that was set by agreement with VASP.", "r²SCAN can give a metal moments that are too large, or that the real one lacks, and can choose the wrong order."], "structure": {"cell": {"a": 3.553, "c": 5.693}, "sites": [["Er", "2c", "1/3", "2/3", 0.25]], "relaxed_in": "r²SCAN", "starting_structure": "a measured one from the Crystallography Open Database"}, "values": {"log_moment_slope_with_log_volume": 0.49, "hydrostatic_bulk_modulus_GPa": 44.3}, "measured": ["The measured bulk modulus is 44.4 GPa (quoted by Wikipedia).", "Crystals usually soften as they warm, so a modulus that is measured at room temperature tends to lie below the true one at 0 K.", "Measured: bulk modulus 44.913 GPa (298 K, isothermal).", "Measured: bulk modulus 41.1 GPa (measurement temperature between 1 and 300 K).", "Measured: bulk modulus 41.1 GPa."], "ground_state": {"method": "r²SCAN", "program": "our DFT code", "energy_above_hull_meV_per_atom": 0, "magnetic_order_without_4f_moments": "ferromagnetic"}, "notes_on_the_results": {"notes": ["With 2% less and more volume (steps of 0.02 in ln V), and the shape and atoms relaxed, in the same magnetic order, the pressure changes by +0.91 and −0.86 GPa, which is a bulk modulus of 44.3 GPa. Each 1% of volume changes a by 0.31% and c by 0.38%.", "The integral of the spin density's size, which is 0.61 μB per atom, changes by −0.98% when squeezed and by +1.00% when stretched, so d ln m/d ln V is 0.49. The net moment changes by −0.006 and +0.006 μB per formula unit."]}, "run_times": {"this_property": ["Our DFT code, r²SCAN relaxation in a fixed cell, 5 runs (2 atoms, 4,332 k-points, spin-polarised, 1 step): 10 to 12 s each on 16 vCPUs (AMD EPYC), summing to 55 s."]}}